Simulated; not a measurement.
{"formula": "GdMnCl6", "space_group": "C2", "property": "refractive index and optical absorption", "method": {"name": "r²SCAN+U+rVV10 by independent particles, moved to HSE06's gap, without excitons, local fields, phonons or spin–orbit coupling", "program": "dft", "known_error": "We have no test on magnets, and in our tests on 54 other crystals with direct gaps over 1.2 eV, it missed the refractive index measured below the gap by 3% on average."}, "notes": ["HSE06 can hold up moments and open a false gap in a compound that is really a metal, as many with one d electron or a mixed valence are.", "The onsets share the error of HSE06's gap. In our tests on 44 magnetic insulators of 3d metals, HSE06 missed the measured gap, mostly an edge of absorption, by 0.7 eV on average, and was usually too wide.", "Coordinates of k are in the reciprocal axes of the conventional cell.", "The remaining notes are on the crystal's structure and ground state.", "In our tests on five chlorides and bromides, the gap in r²SCAN with a U was up to 1.5 eV too narrow.", "r²SCAN+U+rVV10 can choose the wrong magnetic order, or give one to a crystal that really has none."], "caution": "Some of these results are doubtful; see the notes after them.", "structure": {"cell": {"a": 6.359, "b": 11.506, "c": 6.085, "beta": 108.54}, "sites": [["Gd", "2a", 0, 0, 0], ["Mn", "2a", 0, 0.3228, 0], ["Cl", "4c", 0.2254, 0.3237, 0.773], ["Cl", "4c", 0.2299, 0.1702, 0.253], ["Cl", "4c", 0.2336, 0.4714, 0.2537]], "relaxed_in": "r²SCAN+U+rVV10 (U = 1.7 eV on Mn)", "starting_structure": "a calculated one from the Open Quantum Materials Database"}, "values": {"refractive_index_at_long_wavelengths": 1.94, "electronic_permittivity": 3.78, "refractive_index_at_589_nm": 1.99, "refractive_index_at_589_nm_by_polarisation": {"at 45° from c": 1.87, "along b": 1.9, "at 26° from a": 2.18}, "birefringence_at_long_wavelengths": 0.125, "birefringence_at_589_nm": 0.311, "abbe_number": null, "onset_of_direct_absorption_at_1_per_μm_eV": 1.63, "onset_above_band_gap_eV": 0.18, "onset_of_direct_absorption_at_10_per_μm_eV": 2.66, "direct_absorption_at_589_nm_per_μm": 0, "efficiency_of_an_ideal_solar_cell_0.5_μm_thick_by_direct_absorption_percent": 18.0}, "ground_state": {"method": "r²SCAN+U+rVV10", "program": "dft", "energy_above_hull_meV_per_atom": 59, "magnetic_order": "ferrimagnetic", "kind_of_order_is_decided_in_this_method": false}, "notes_on_the_results": {"notes": ["Every transition is moved up by 1.04 eV, which makes the least direct gap 1.62 eV, as in HSE06. The band gap in HSE06 is 1.44 eV, and without phonons nothing is absorbed between the two.", "The transition across r²SCAN+U+rVV10's least direct gap, at a point near k = (0.35, 0, −0.4), is weak: its Kane energy 2|p|²/m is 0.02 eV, as a mean over polarisations. The first transition at that point whose mean Kane energy is 1 eV or more lies 2.99 eV higher.", "Some polarisation reaches 1 per μm at 1.62 eV, but from 2.04 to 2.40 eV none does, and only at 2.50 eV do they all. The first polarisation lies along b and the last along b, 0° apart. In between, the strongest absorption falls back to 0.00 per μm, at 2.20 eV.", "Up to 9 eV, the mean ε₂, smoothed by 0.1 eV, has 6 peaks, of which the lowest in energy and the most prominent are 0.64 at 1.8 eV, 1.7 at 2.8 eV, 2.1 at 4.9 eV and 2.6 at 7.8 eV.", "The mean index rises by 0.3575 from 656 to 486 nm, for an Abbe number of 2.8, which doesn't count, since the crystal absorbs at or near those wavelengths.", "Sunlight (AM1.5G) offers 31.1 mA/cm² above the band gap of 1.44 eV, of which a film 500 nm thick on a mirror, with no reflection at its front, absorbs 17.3 by direct transitions. With only the radiative loss of a perfect absorber with that gap, a film's efficiency would be 18.0%. That is as uncertain as the absorption near the edge.", "The shift exceeds the gap that it corrects, so the strength of the absorption near the edge is uncertain. Where that absorption is strong, the index is uncertain too, even at long wavelengths. In a magnet one shift for all transitions is crude, and those within an ion's own shell, which colour many such crystals, are missing. Local fields would lower the index and the absorption most for light polarised perpendicular to its layers. In our tests on four layered semiconductors, that index less the one within the layers was 0.2 to 0.6 too high, so a large birefringence may be half the real one, and a small one many times too small or of the wrong sign. r²SCAN+U+rVV10 misplaces the f levels of Gd, so the transitions from or to them are unreliable.", "A weaker band lies below the main absorption, and the onset at 1 per μm may be either's.", "The remaining notes are on the crystal's structure and ground state.", "The magnetic order is undecided, since the lowest states are too close to rank with confidence.", "The gap depends on the order: in r²SCAN+U+rVV10 and on the same k-points, another state, with opposed spins and no net moment, has a gap that is 0.12 eV wider."]}, "run_times": {"this_property": ["HSE06 single point with band energies (8 atoms, 36 k-points, bands at 7 k-points, spin-polarised): 28 s on 16 vCPUs (Intel Xeon).", "r²SCAN+U+rVV10 single point with independent-particle optics (8 atoms, 192 k-points, 95 bands, k·p interpolation between the k-points, spin-polarised): 61 s on 16 vCPUs (Intel Xeon).", "r²SCAN+U+rVV10 single point with independent-particle optics (8 atoms, 192 k-points, 1 k-point for the optics, 30 empty bands, spin-polarised): 54 s on 16 vCPUs (Intel Xeon).", "Together these used 38 vCPU-minutes."]}}